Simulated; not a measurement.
{"formula": "SmUO4", "space_group": "R-3m", "property": "magnetic ground state among collinear orders", "method": {"name": "r²SCAN+U (U = 1 eV on uranium)", "program": "our DFT code", "known_error": "On oxides and halides of Ce and uranium we have tested it on only two measured magnets, which are too few to give its error."}, "notes": ["The moments are spins alone, and a site's is that within a sphere whose radius is about 0.4 of its atom's shortest bond.", "A label such as O2 counts that element's sites, in the structure's order.", "Sm is calculated as trivalent, with its 4f electrons held in the core, so their moment and levels are left out. Its PAW file is pslibrary's, regenerated with an added f projector that was set by agreement with VASP.", "Sm's empty 4f level may really lie below the conduction band, and narrow the gap.", "The moments on uranium are the spins alone, without the orbital moment, which opposes the spin and is usually as large or larger. The real moments on uranium, and their order, may be quite different, or they may vanish.", "The ground state's band edges weren't searched for again with spin–orbit coupling, so its gap with that may be too wide. VASP's runs for spin–orbit coupling didn't start from the ground state's filling of the orbitals, and with a U they may have ended in others.", "In our tests on UO₂, CeO₂ and CeF₃, the gap in r²SCAN+U was about 1 to 3 eV too narrow (against the measured gaps in Chen and Kaltsoyannis, J. Phys. Chem. C 126, 11426, 2022; Lukens et al., Chemical Science, 2023; and Itoh et al., Journal of Luminescence, 2009).", "With spin–orbit coupling a gap in r²SCAN+U is usually too narrow, so it needn't be nearer the real one than the gap without.", "The ground state's values with spin–orbit coupling are our DFT code's without it, plus the changes that VASP finds in r²SCAN+U, since our DFT code can't add it with our PAW files that hold 4f electrons in the core.", "The nearest spins form triangles, whose three spins can't all be opposed. So a non-collinear order, which this search leaves out, may be lower."], "caution": "Some of these results are doubtful; see the notes after them.", "values": {"magnetic_order_without_4f_moments": "antiferromagnetic", "kind_of_order_is_decided_in_this_method": true, "net_moment_without_4f_moments_μB_per_formula_unit": 0.0, "site_moments_without_4f_moments_μB": {"U": [0.87, -0.87], "O2": [0.03, -0.03]}, "with_spin_orbit": {"sizes_of_spin_moments_without_4f_moments_μB": {"U": 0.83}}, "without_it_on_the_same_k_points": {"sizes_of_spin_moments_without_4f_moments_μB": {"U": 0.89}}, "list_of_orders": [{"order": "the ground state's order (spins opposed in half of the U–U pairs at 3.87 Å, 1/3 at 6.47 Å and all at 6.64 Å)", "energy_meV_per_magnetic_atom": -6.4}, {"order": "spins opposed in half of the U–U pairs at 3.87 Å, 2/3 at 6.47 Å and none at 6.64 Å", "energy_meV_per_magnetic_atom": -6.2}, {"order": "spins opposed in half of the U–U pairs at 3.87 Å, 2/3 at 6.47 Å and all at 6.64 Å", "energy_meV_per_magnetic_atom": -6.1}, {"order": "spins opposed in none of the U–U pairs at 3.87 Å, all at 6.47 Å and none at 6.64 Å", "energy_meV_per_magnetic_atom": -0.2}, {"order": "parallel spins", "energy_meV_per_magnetic_atom": 0}, {"order": "spins opposed in all of the U–U pairs at 3.87 Å, 1/3 at 6.47 Å and none at 6.64 Å", "energy_meV_per_magnetic_atom": 0.1}]}, "structure": {"cell": {"a": 3.898, "c": 18.21}, "sites": [["Sm", "3a", 0, 0, 0], ["U", "3b", 0, 0, 0.5], ["O", "6c", 0, 0, 0.133], ["O", "6c", 0, 0, 0.3828]], "relaxed_in": "r²SCAN+U (U = 1 eV on uranium)", "starting_structure": "a calculated one from the Alexandria database"}, "ground_state": {"method": "r²SCAN+U", "program": "our DFT code", "energy_above_hull_meV_per_atom": 0}, "notes_on_the_results": {"notes": ["The values with spin–orbit coupling rest on a further run, with no atom moved and the spins started along c. All the others leave it out. That run, and the one without it on the same k-points, are VASP's in r²SCAN+U, since our DFT code can't add it with our PAW files that hold 4f electrons in the core. VASP's hold them there too. A small change in an actinide's spin doesn't show that the coupling matters little.", "By their coarse meshes of k-points, the list's energies can be several meV off.", "Learned potentials relaxed some other structures of this formula and put them higher, and DFT didn't calculate them, so one may still be lower.", "Spins are opposed in 2/3 of the U–U pairs at 3.90 Å. The spins form alternating (101) layers, 3.3 Å apart.", "This is the lowest state found from eight collinear starts. The list's distances and energies, per U, are from rougher runs with fewer k-points, on the structure relaxed from parallel spins. With the two compared states relaxed and with the full k-points, this state lies 6.3 meV per U below parallel spins. The list leaves out further states, from +0.2 up.", "An order of the f orbitals strains the crystal by up to 1.8% and shifts atoms by up to 0.02 Å, which is averaged out in the structure that is given. Before that averaging, U has 8 O (2 at 2.13, 2 at 2.28 and 4 at 2.36 Å).", "The electrons with a U may settle in several states, and this is the lowest that a search found in this cell. The orbitals with a U have less symmetry than the starting structure, and the atoms were free to follow. An order of f orbitals can distort a crystal far more here than it really does. A run that starts from free atoms' orbitals, with high parallel spins, ends instead in a metal. That lies 51 meV per atom above the lowest state that a search of the orbitals finds, with both on a starting guess that a learned potential had relaxed and DFT hadn't."]}}